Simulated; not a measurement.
{"formula": "TbMn2Si2", "space_group": "I4/mmm", "property": "altermagnetism and spin splitting", "method": {"name": "r²SCAN", "program": "our DFT code", "known_error": "Its classing of a given order agreed with a second analysis for all 137 antiferromagnets in our tests, so it is as sure as the calculated order and structure."}, "notes": ["In the calculated order, spins are opposed in half of the Mn–Mn pairs at 2.81 Å and in half at 3.97 Å. The real crystal's pattern can be another.", "The class leaves out the moments of the 4f electrons that are held in the core, and so holds only while those have no order of their own.", "The remaining notes are on the crystal's structure and ground state.", "Tb is calculated as trivalent, with its 4f electrons held in the core, so their moment and levels are left out. Its PAW file is pslibrary's, regenerated with an added f projector that was set by agreement with VASP.", "r²SCAN can give a metal moments that are too large, or that the real one lacks, and can choose the wrong order.", "r²SCAN's large moments on Mn made several metals' volumes over 5% too large in our tests."], "caution": "The crystal's structure or ground state is in some doubt; see the notes after the results.", "values": {"is_altermagnet_without_4f_moments": false, "largest_spin_moment_within_a_sphere_without_4f_moments_μB": 3.18}, "structure": {"cell": {"a": 3.967, "c": 10.567}, "sites": [["Tb", "2a", 0, 0, 0], ["Mn", "4d", 0, 0.5, 0.25], ["Si", "4e", 0, 0, 0.3862]], "relaxed_in": "r²SCAN", "starting_structure": "a calculated one from the Materials Project"}, "ground_state": {"method": "r²SCAN", "program": "our DFT code", "energy_above_hull_meV_per_atom": 0, "magnetic_order_without_4f_moments": "antiferromagnetic"}, "notes_on_the_results": {"notes": ["It isn't an altermagnet, since a translation takes one spin's atoms to the other's, which makes the two spins' bands the same at every k-point. None of the orders that were searched is one.", "The remaining notes are on the crystal's structure and ground state.", "In its magnetic order, a distortion strains the crystal by up to 0.4% and shifts atoms by up to 0.01 Å, which is averaged out in the structure that is given."]}}